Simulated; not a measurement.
{"formula": "CaBiGaB2O7", "space_group": "Cmm2", "property": "phonon spectrum", "method": {"name": "harmonic phonons by finite displacements in r²SCAN", "program": "The DFT code for the forces and phonopy 4.13 for the interpolation, with our own scripts for the force constants and sums", "known_error": "In our tests of r²SCAN on insulators without moments, the highest optical frequency at Γ, without any longitudinal shift, was typically 1.3% from the measured one (91 crystals) and the entropy at 298 K 1.2% (62), with nine in ten within about 6 and 4%, but one soft polar mode was 30% too low."}, "notes": ["The force constants are from frozen waves at 6 distinct wavevectors, on a superlattice that is at least 9 Å across.", "The LO–TO splitting is from Born charges and ε∞ found by perturbation theory with r²SCAN.", "The optical frequencies at Γ are without the shift of the longitudinal modes.", "On a superlattice under 10 Å across the displacements may be off by 5% or more, since it has few of the long waves on which they rest.", "The sums over the modes are given whether or not the crystal survives to each temperature, and leave out anharmonicity and thermal expansion.", "An instability between the calculated wavevectors could be missed, as could a weak one to a uniform strain.", "The Debye temperature is that of a Debye spectrum with the same mean frequency, and can lie far from the usual one, which rests on the sound waves.", "The dispersion's lines are in the reciprocal axes of the conventional cell, and run from Γ up to the wave that doubles the primitive cell. A point with * is interpolated, which is least sure for the lowest branches, and can make a real mode imaginary. At ζ = 0 the longitudinal modes have their shift for that direction. On a superlattice under 10 Å across, a low mode with * can be off by half or more, as one was in our test of HfVGe.", "Wavevectors q are in the reciprocal axes of the conventional cell.", "The vibrations are calculated without spin–orbit coupling, which can shift them with such heavy atoms.", "The remaining notes are on the crystal's structure and ground state.", "With spin–orbit coupling a gap in r²SCAN is usually too narrow, so it needn't be nearer the real one than the gap without."], "structure": {"cell": {"a": 10.483, "b": 10.482, "c": 4.794}, "sites": [["Ca", "4e", 0, 0.1622, 0], ["Bi", "4d", 0.3326, 0, 0.0084], ["Ga", "4c", 0.25, 0.25, 0.5054], ["B", "4d", 0.1311, 0, 0.4488], ["B", "4e", 0, 0.3646, 0.5611], ["O", "2a", 0, 0, 0.3476], ["O", "2b", 0, 0.5, 0.6568], ["O", "4d", 0.1448, 0, 0.7445], ["O", "4e", 0, 0.3501, 0.2695], ["O", "8f", 0.1146, 0.3068, 0.7131], ["O", "8f", 0.1923, 0.1141, 0.2986]], "relaxed_in": "r²SCAN", "starting_structure": "a calculated one from the Materials Project"}, "values": {"has_imaginary_modes": false, "highest_frequency_cm-1": 1214, "optical_frequencies_at_gamma_cm-1": [51, 64, 102, 108, 117, 139, 144, 153, 160, 174, 180, 191, 192, 200, 210, 230, 230, 236, 240, 245, 261, 264, 266, 268, 285, 301, 325, 330, 333, 345, 353, 361, 385, 390, 416, 416, 452, 507, 512, 522, 529, 544, 554, 617, 619, 620, 629, 651, 656, 696, 696, 719, 734, 737, 737, 749, 768, 768, 777, 781, 879, 887, 919, 953, 986, 1055, 1058, 1072, 1094], "highest_longitudinal_frequency_at_gamma_cm-1": 1214, "frequencies_at_zone_boundary_cm-1": {"q = (0, 0, 1/2)": [30, 65, 82, 95, 98, 118, 126, 128, 131, 142, 154, 171, 175, 179, 185, 188, 196, 199, 205, 216, 219, 222, 236, 244, 256, 259, 267, 292, 313, 324, 330, 330, 333, 375, 379, 395, 400, 410, 443, 462, 513, 518, 527, 529, 545, 577, 612, 617, 622, 635, 649, 650, 684, 692, 723, 729, 742, 743, 752, 764, 766, 769, 783, 856, 885, 929, 948, 1025, 1044, 1075, 1096, 1214], "q = (1, 0, 1/2)": [38, 72, 77, 91, 100, 123, 126, 142, 150, 156, 161, 163, 168, 173, 176, 188, 195, 196, 213, 214, 218, 226, 227, 256, 259, 269, 285, 288, 307, 310, 328, 328, 331, 360, 380, 394, 403, 418, 443, 459, 489, 507, 532, 545, 546, 562, 616, 623, 634, 646, 648, 649, 679, 681, 721, 731, 743, 748, 762, 762, 766, 772, 842, 846, 864, 914, 947, 1034, 1048, 1084, 1113, 1156], "q = (1/2, 1/2, 1/2)": [42, 69, 82, 92, 102, 116, 125, 133, 146, 154, 157, 166, 167, 175, 183, 187, 196, 206, 215, 215, 222, 226, 235, 239, 263, 267, 277, 285, 300, 311, 316, 328, 343, 356, 385, 390, 415, 425, 443, 448, 506, 513, 523, 537, 553, 561, 615, 620, 632, 638, 651, 653, 680, 684, 724, 724, 741, 747, 754, 758, 771, 774, 828, 835, 880, 921, 947, 1025, 1043, 1075, 1131, 1168], "q = (1, 0, 0)": [44, 45, 73, 78, 95, 104, 122, 135, 143, 150, 154, 161, 174, 180, 187, 192, 208, 214, 217, 222, 225, 229, 260, 274, 274, 282, 285, 290, 302, 302, 308, 331, 331, 351, 377, 396, 411, 427, 443, 458, 492, 503, 522, 533, 537, 555, 621, 621, 633, 645, 646, 647, 702, 703, 722, 731, 736, 748, 748, 761, 778, 787, 868, 884, 884, 911, 954, 992, 1061, 1070, 1071, 1093], "q = (1/2, 1/2, 0)": [50, 58, 62, 68, 91, 101, 115, 124, 133, 151, 158, 164, 178, 187, 193, 196, 200, 208, 216, 217, 238, 241, 243, 260, 270, 273, 288, 297, 299, 321, 322, 333, 344, 355, 395, 401, 407, 408, 422, 434, 503, 507, 525, 528, 545, 548, 622, 624, 630, 640, 647, 653, 699, 705, 725, 729, 743, 748, 749, 755, 781, 787, 866, 872, 888, 916, 956, 988, 1057, 1072, 1082, 1092]}, "dispersion_cm-1": {"(ζ, 0, 0)": {"ζ = 0": [0, 0, 0, 64, 65, 102, 117, 120, 139, 144, 153, 164, 174, 180, 192, 200, 210, 230, 230, 235, 240, 244, 259, 261, 264, 268, 282, 285, 301, 325, 330, 333, 353, 356, 361, 385, 414, 416, 425, 452, 507, 512, 522, 529, 544, 554, 617, 619, 620, 629, 651, 656, 696, 719, 726, 734, 737, 737, 760, 768, 768, 781, 859, 879, 887, 919, 953, 986, 1055, 1072, 1094, 1103], "ζ = 1/2*": [43, 45, 68, 73, 91, 99, 113, 126, 134, 143, 152, 166, 176, 181, 194, 198, 200, 213, 220, 228, 234, 243, 257, 260, 262, 275, 286, 302, 303, 313, 319, 329, 335, 353, 391, 400, 414, 415, 424, 447, 498, 509, 525, 528, 543, 550, 618, 621, 628, 636, 649, 659, 701, 702, 724, 729, 736, 748, 756, 760, 777, 786, 859, 874, 893, 916, 954, 988, 1058, 1068, 1091, 1095], "ζ = 1": [44, 45, 73, 78, 95, 104, 122, 135, 143, 150, 154, 161, 174, 180, 187, 192, 208, 214, 217, 222, 225, 229, 260, 274, 274, 282, 285, 290, 302, 302, 308, 331, 331, 351, 377, 396, 411, 427, 443, 458, 492, 503, 522, 533, 537, 555, 621, 621, 633, 645, 646, 647, 702, 703, 722, 731, 736, 748, 748, 761, 778, 787, 868, 884, 884, 911, 954, 992, 1061, 1070, 1071, 1093]}, "(0, ζ, 0)": {"ζ = 0": [0, 0, 0, 51, 64, 102, 108, 119, 139, 144, 160, 161, 180, 185, 191, 200, 210, 215, 230, 232, 236, 240, 245, 264, 266, 267, 268, 296, 301, 330, 333, 345, 350, 353, 361, 390, 400, 416, 439, 452, 507, 512, 522, 529, 544, 554, 617, 619, 620, 629, 654, 655, 696, 713, 719, 737, 737, 749, 754, 768, 777, 781, 865, 879, 887, 919, 962, 986, 1055, 1058, 1072, 1094], "ζ = 1/2*": [40, 52, 54, 65, 85, 108, 108, 131, 143, 144, 160, 168, 171, 190, 192, 192, 201, 203, 217, 221, 234, 241, 242, 260, 275, 277, 284, 291, 301, 311, 329, 338, 339, 355, 386, 390, 408, 420, 424, 456, 501, 510, 517, 531, 540, 553, 620, 623, 626, 635, 652, 652, 702, 705, 718, 735, 745, 746, 746, 767, 776, 784, 864, 881, 886, 917, 958, 989, 1057, 1065, 1073, 1092], "ζ = 1": [44, 45, 73, 78, 95, 104, 122, 135, 143, 150, 154, 161, 174, 180, 187, 192, 208, 214, 217, 222, 225, 229, 260, 274, 274, 282, 285, 290, 302, 302, 308, 331, 331, 351, 377, 396, 411, 427, 443, 458, 492, 503, 522, 533, 537, 555, 621, 621, 633, 645, 646, 647, 702, 703, 722, 731, 736, 748, 748, 761, 778, 787, 868, 884, 884, 911, 954, 992, 1061, 1070, 1071, 1093]}, "(0, 0, ζ)": {"ζ = 0": [0, 0, 0, 51, 64, 108, 113, 117, 144, 147, 153, 160, 174, 180, 191, 192, 200, 217, 230, 230, 236, 245, 247, 261, 265, 266, 278, 285, 325, 325, 333, 345, 353, 361, 385, 390, 396, 416, 416, 452, 507, 512, 522, 529, 546, 563, 617, 619, 620, 629, 651, 655, 696, 696, 725, 734, 737, 737, 749, 768, 769, 777, 781, 879, 890, 941, 953, 986, 1055, 1058, 1080, 1214], "ζ = 1/4*": [38, 57, 65, 75, 93, 114, 119, 125, 142, 157, 157, 168, 171, 171, 175, 191, 210, 213, 214, 217, 220, 230, 238, 246, 257, 260, 276, 296, 309, 326, 327, 338, 363, 367, 383, 389, 392, 430, 431, 440, 510, 514, 524, 530, 549, 568, 614, 618, 621, 632, 650, 652, 691, 694, 722, 731, 742, 745, 746, 766, 767, 772, 782, 867, 887, 934, 950, 1005, 1053, 1067, 1089, 1214], "ζ = 1/2": [30, 65, 82, 95, 98, 118, 126, 128, 131, 142, 154, 171, 175, 179, 185, 188, 196, 199, 205, 216, 219, 222, 236, 244, 256, 259, 267, 292, 313, 324, 330, 330, 333, 375, 379, 395, 400, 410, 443, 462, 513, 518, 527, 529, 545, 577, 612, 617, 622, 635, 649, 650, 684, 692, 723, 729, 742, 743, 752, 764, 766, 769, 783, 856, 885, 929, 948, 1025, 1044, 1075, 1096, 1214]}}, "density_of_states": {"bin_width_cm-1": 100, "percent_of_modes": [7, 16, 16, 11, 6, 8, 11, 12, 4, 3, 5, 2, 0]}, "mean_frequency_cm-1": 467, "mean_frequency_by_element_cm-1": {"Ca": 221, "Bi": 99, "Ga": 260, "B": 785, "O": 493}, "debye_temperature_of_the_mean_frequency_K": 895, "widest_gap_cm-1": 35, "branch_groups": [{"branches": 40, "range_cm-1": [0, 462], "kinetic_energy_percent": {"O": 53, "Bi": 15, "Ca": 15, "Ga": 13}}, {"branches": 6, "range_cm-1": [489, 577], "kinetic_energy_percent": {"O": 94}}, {"branches": 6, "range_cm-1": [612, 659], "kinetic_energy_percent": {"O": 82, "B": 12}}, {"branches": 13, "range_cm-1": [672, 893], "kinetic_energy_percent": {"O": 59, "B": 40}}, {"branches": 1, "range_cm-1": [911, 941], "kinetic_energy_percent": {"B": 82, "O": 18}}, {"branches": 1, "range_cm-1": [947, 962], "kinetic_energy_percent": {"O": 80, "B": 19}}, {"branches": 1, "range_cm-1": [986, 1034], "kinetic_energy_percent": {"B": 52, "O": 47}}, {"branches": 4, "range_cm-1": [1043, 1214], "kinetic_energy_percent": {"B": 65, "O": 34}}], "zero_point_energy_meV_per_atom": 86.8, "vibrational_free_energy_meV_per_atom": {"50 K": 87, "100 K": 85, "200 K": 78, "298 K": 64, "600 K": -11, "1000 K": -162}, "vibrational_entropy_J_per_K_mol_atoms": {"50 K": 1.2, "100 K": 4.2, "200 K": 10.7, "298 K": 16.5, "600 K": 30.1, "1000 K": 41.8}, "isochoric_heat_capacity_J_per_K_mol_atoms": {"50 K": 2.4, "100 K": 6.5, "200 K": 12.6, "298 K": 16.5, "600 K": 21.9, "1000 K": 23.7}, "isochoric_specific_heat_at_298_K_J_per_g_K": 0.439, "mean_on_site_force_constant_N_per_m": {"Ca": 132, "Bi": 184, "Ga": 391, "B": 437, "O": 287}, "rms_displacement_along_one_axis_at_298_K_Å": {"Ca": 0.078, "Bi": 0.082, "Ga": 0.063, "B": 0.069, "O": 0.081}, "rms_displacement_along_one_axis_at_0_K_Å": {"Ca": 0.047, "Bi": 0.032, "Ga": 0.035, "B": 0.051, "O": 0.055}, "rms_displacement_by_axis_at_298_K_Å": {"Ca": {"a": 0.083, "b": 0.072, "c": 0.078}, "Bi": {"a": 0.081, "b": 0.082, "c": 0.084}, "Ga": {"a": 0.063, "b": 0.06, "c": 0.066}, "B": {"a": 0.071, "b": 0.07, "c": 0.065}, "O": {"a": 0.088, "b": 0.08, "c": 0.075}}}, "ground_state": {"method": "r²SCAN", "program": "dft", "energy_above_hull_meV_per_atom": 2, "magnetic_order": "none"}, "notes_on_the_results": {"notes": ["The zone's boundary is listed only where a wave doubles the cell. The softest mode there has 82% of its kinetic energy on Bi and 13% on O.", "The remaining notes are on the crystal's structure and ground state.", "Without spin–orbit coupling, a wide gap in r²SCAN of an oxide of Bi is typically within about 10% of the measured edge of absorption."]}, "run_times": {"this_property": ["r²SCAN single point (24 atoms, 64 k-points): 27 s on 4 vCPUs (AMD EPYC).", "r²SCAN single point, 179 runs: from 7 s (24 atoms, 64 k-points) to 32 s (48 atoms, 32 k-points) on 16 vCPUs, summing to 62 min.", "r²SCAN DFPT permittivity and Born charges with their ground state (24 atoms, 45 k-points, further k-points of its own for the field's response): 19 s on 16 vCPUs (AMD EPYC).", "phonopy, phonon spectrum and thermal properties from given force constants (24 atoms): 7 s on 4 vCPUs (AMD EPYC).", "phonopy, phonon density of states from given force constants (24 atoms): 4 s on 4 vCPUs (AMD EPYC).", "phonopy, phonon dispersion from given force constants (24 atoms): 2 s on 4 vCPUs (AMD EPYC).", "Together these used 17 vCPU-hours."]}}